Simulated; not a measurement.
{"formula": "Ba3Sc2O5S", "space_group": "P4/mmm", "property": "band gap under pressure", "method": {"name": "r²SCAN, from cells of slightly less and more volume with the shape and atoms relaxed, at 0 K", "program": "dft", "known_error": "In our tests of r²SCAN on nine mostly stiff crystals without moments, the gap's dE/d ln V was on average 1.0 eV from the measured one and its dE/dP 7 meV per GPa, though a soft crystal's error per GPa can be many times that."}, "notes": ["The remaining notes are on the crystal's structure and ground state.", "The gap in r²SCAN is typically 20 to 30% too narrow, by our tests."], "structure": {"cell": {"a": 4.145, "c": 11.433}, "sites": [["Ba", "1a", 0, 0, 0], ["Ba", "2g", 0, 0, 0.3479], ["Sc", "2h", 0.5, 0.5, 0.1733], ["O", "1c", 0.5, 0.5, 0], ["O", "4i", 0, 0.5, 0.1979], ["S", "1d", 0.5, 0.5, 0.5]], "relaxed_in": "r²SCAN", "starting_structure": "a calculated one, made by putting other elements into a structure from the Materials Project or the Crystallography Open Database and relaxing it with the learned potential PET-OMat"}, "values": {"gap_slope_with_pressure_meV_per_GPa": 64.4, "gap_slope_with_log_volume_eV": -5.45, "least_direct_gap_slope_with_log_volume_eV": -3.8, "hydrostatic_bulk_modulus_GPa": 84.6}, "ground_state": {"method": "r²SCAN", "program": "dft", "energy_above_hull_meV_per_atom": 0, "band_gap_eV": 3.18, "magnetic_order": "none"}, "notes_on_the_results": {"notes": ["With 2% less and more volume (steps of 0.02 in ln V), and the shape and atoms relaxed, the pressure changes by +1.78 and −1.61 GPa, which is a bulk modulus of 84.6 GPa. Each 1% of volume changes a by 0.22% and c by 0.57%.", "The r²SCAN gap changes by +106 meV when squeezed and by −112 meV when stretched, so dE/d ln V is −5.45 eV and dE/dP is 64.4 meV per GPa.", "The least direct gap changes by +73 meV when squeezed and by −79 meV when stretched, so its dE/d ln V is −3.80 eV and its dE/dP is 44.9 meV per GPa."]}, "run_times": {"this_property": ["r²SCAN relaxation in a fixed cell, 3 runs (11 atoms, 196 k-points): from 7 s (1 step) to 25 s (4 steps) on 4 vCPUs, summing to 53 s.", "r²SCAN relaxation in a fixed cell, 2 runs (11 atoms, 196 k-points): 7 s (2 steps) and 8 s (4 steps) on 16 vCPUs (AMD EPYC).", "r²SCAN single point with band energies, 3 runs (11 atoms, 50 k-points, bands at 31 k-points): 11 to 12 s each on 4 vCPUs (AMD EPYC), summing to 34 s.", "Together these used 9.8 vCPU-minutes."]}}